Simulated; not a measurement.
{"formula": "MnPd6Pt", "space_group": "Fm-3m", "property": "magnetic moments under pressure", "method": {"name": "r²SCAN, from cells of slightly less and more volume with the shape and atoms relaxed, at 0 K", "program": "dft", "known_error": "In our tests of r²SCAN on three strongly magnetic metals, the net moment's fall with pressure was within 12% of the measured one in two of them, but three times too small in YFe₂, and in 29 crystals whose d ln m/d ln V was 1 or more, another meta-GGA found no magnetic order in half, and typically differed by a factor of two in the rest."}, "notes": ["The values leave out spin–orbit coupling.", "The remaining notes are on the crystal's structure and ground state.", "r²SCAN can give a metal moments that are too large, or that the real one lacks, and can choose the wrong order."], "values": {"log_moment_slope_with_log_volume": 0.52, "hydrostatic_bulk_modulus_GPa": 186}, "structure": {"cell": {"a": 7.819}, "sites": [["Mn", "4a", 0, 0, 0], ["Pd", "24d", 0, 0.25, 0.25], ["Pt", "4b", 0.5, 0.5, 0.5]], "relaxed_in": "r²SCAN", "starting_structure": "a guess, made by putting other elements into another crystal's structure, and relaxing or resizing it with learned potentials"}, "ground_state": {"method": "r²SCAN", "program": "dft", "energy_above_hull_meV_per_atom": 0, "magnetic_order": "ferromagnetic"}, "notes_on_the_results": {"notes": ["With 2% less and more volume (steps of 0.02 in ln V), and the shape and atoms relaxed, in the same magnetic order, the pressure changes by +3.92 and −3.52 GPa, which is a bulk modulus of 186 GPa.", "The integral of the spin density's size, which is 0.85 μB per atom, changes by −1.11% when squeezed and by +0.97% when stretched, so d ln m/d ln V is 0.52. The net moment changes by −0.067 and +0.058 μB per formula unit."]}, "run_times": {"this_property": ["r²SCAN relaxation in a fixed cell, 3 runs (8 atoms, 9×9×9 k-mesh, spin-polarised, 1 step): 8 to 10 s each on 16 vCPUs (AMD EPYC), summing to 28 s."]}}